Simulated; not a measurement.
{"formula": "CaIrO3", "space_group": "Cmcm", "property": "relaxed structure and ground state", "method": {"name": "LAK", "program": "VASP 6.6.1", "in_general": "The crystal is relaxed with density functional theory in VASP, a plane-wave PAW code, using LAK, a meta-GGA functional, with spin. DFT starts from a learned potential's guess (PET-MAD or PET-OMat) where that lies near the starting structure, and from the starting structure too where the guess goes far. A few collinear magnetic orders are tried wherever a moment survives, and the relaxation keeps the starting symmetry unless such an order lowers it. All this is at 0 K, for perfectly ordered crystals, without zero-point energy, spin–orbit coupling, a Hubbard U or long-range dispersion forces. VASP gives the energies, forces and stresses, and our own optimiser moves the atoms and the cell, with the stress corrected for the finite cutoff."}, "values": {"volume_Å3_per_atom": 11.62, "density_g_per_cm3": 8.01, "formation_energy_eV_per_atom": -1.974, "band_gap_eV": 0.6, "least_direct_gap_eV": 0.77, "magnetic_order": "antiferromagnetic", "net_spin_moment_μB_per_formula_unit": 0.0, "largest_atomic_spin_moment_μB": 0.47}, "structure": {"cell": {"a": 3.199, "b": 9.937, "c": 7.312}, "sites": [["Ca", "4c", 0, 0.2489, 0.25], ["Ir", "4a", 0, 0, 0], ["O", "4c", 0, 0.9198, 0.25], ["O", "8f", 0, 0.374, 0.5492]], "relaxed_in": "LAK", "starting_structure": "a measured one from the Crystallography Open Database", "before_relaxation": {"space_group": "Cmcm", "cell": {"a": 3.136, "b": 9.884, "c": 7.299}, "sites": [["Ca", "4c", 0, 0.2504, 0.25], ["Ir", "4a", 0, 0, 0], ["O", "4c", 0, 0.925, 0.25], ["O", "8f", 0, 0.3728, 0.5504]]}}, "measured": ["Measured at 293 K: a = 3.136 Å, b = 9.884 Å and c = 7.299 Å (Martin et al., American Mineralogist, 2007; COD 9010357). The relaxed volume is 2.7% larger. In the measured cell, the relaxed fractional coordinates put every atom within 0.06 Å of its measured place."], "notes_on_the_results": {"notes": ["Relaxed CaIrO₃: space group Cmcm, 10 atoms in the primitive cell, 11.62 Å³ per atom, 8.01 g/cm³", "Neighbours: Ca has 8 O (2 at 2.33, 4 at 2.49 and 2 at 2.52 Å) [1 more O at 3.27 Å]. Ir has 6 O (2 at 1.99 and 4 at 2.06 Å) [IrO₆ octahedron, angles 78 to 102°]. O1 has 2 Ir at 1.99 Å (133° apart) and 2 Ca at 2.33 Å. O2 has 2 Ir at 2.06 Å (102° apart) and 3 Ca (2 at 2.49 and 1 at 2.52 Å). The shortest Ca–Ir distance is 3.08 Å, Ca–Ca 3.20 Å and Ir–Ir 3.20 Å.", "Formation energy: −1.974 eV per atom, from fcc Ca (space group Fm-3m), fcc Ir (space group Fm-3m) and O₂ molecules.", "Magnetism: antiferromagnetic, with no net moment. Spins are opposed in all of the Ir–Ir pairs at 3.20 Å and in all at 3.66 Å. The spins form alternating (112) layers, 2.3 Å apart. The moments within atomic spheres, whose radii are about 0.4 of each atom's shortest bond and so grow with it, are Ir ±0.47, O2 ±0.06 μB.", "This is the lowest state found from ten collinear starts. On the structure to which parallel spins first relaxed, rougher runs with fewer k-points give the states these energies in meV per Ir, by the share of Ir–Ir pairs that are opposed: this order (all at 3.19 Å, all at 3.67 Å and half at 5.21 Å), −14.1; none at 3.19 Å, none at 3.67 Å and all at 5.21 Å, −4.1; parallel, 0; none at 3.19 Å, half at 3.67 Å and all at 5.21 Å, +2.8. With each relaxed and with the full k-points, this state lies 17.1 meV per Ir below parallel spins. The list leaves out further states, from +3.0 up. In the list, the states at −4.1, 0 and +2.8 are metals.", "Parallel spins gain 6.7 meV per Ir by a distortion that changes the crystal's symmetry, to which an opposed order led, and the comparison allows for that.", "This order strains the crystal by up to 1.1% and shifts atoms by up to 0.06 Å, which is averaged out in the structure above. Before that averaging, Ir has 6 O (2 at 2.00, 2 at 2.04 and 2 at 2.09 Å).", "Band gap (LAK): 0.60 eV, indirect. The least direct gap is 0.77 eV. That is in the zone of the magnetic cell, which is twice as large as the crystal's primitive cell and folds its bands."]}, "run_times": {"this_calculation": ["VASP, LAK single point, 12 runs (light settings): from 99 s (10 atoms, 120 k-points) to 10 min (20 atoms, 80 k-points, spin-polarised) on 4 vCPUs (AMD EPYC), summing to 60 min.", "VASP, LAK single point, 10 runs (spin-polarised): from 4.1 min (10 atoms, 432 k-points) to 27 min (20 atoms, 240 k-points) on 16 vCPUs, summing to 83 min.", "VASP, LAK single point (20 atoms, 240 k-points, spin-polarised): 13 min on 32 vCPUs (AMD EPYC).", "The learned potential PET-OMat, finite-difference Hessian to precondition DFT's relaxation, 7 runs: from 10 s to 15 s (both of those: 10 atoms) on 4 vCPUs, summing to 87 s.", "VASP, LAK relaxation, 7 runs (spin-polarised): from 7.0 min (10 atoms, 160 k-points, 4 steps) to 81 min (20 atoms, 48 k-points, 15 steps) on 16 vCPUs, summing to 2.5 h.", "VASP, LAK single point with band energies (20 atoms, 240 k-points, bands at 261 k-points, spin-polarised): 37 min on 32 vCPUs (AMD EPYC).", "Together these used 92 vCPU-hours."]}}